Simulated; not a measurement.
{"formula": "Bi2O2(SO3)", "space_group": "P1", "property": "Seebeck coefficient against doping and temperature", "of": {"carriers": "electrons"}, "method": {"name": "Boltzmann equation at a constant relaxation time, on HSE06's bands with spin–orbit coupling, as our own script fitted them to its levels and r²SCAN's", "program": "The DFT code and BoltzTraP2 26.3.1", "known_error": "In our only tests with gaps over 1 eV in r²SCAN, on three oxides and TiCoSb, whose gaps reach 2.2 eV, it fell short of all 14 measured coefficients, typically by a third."}, "notes": ["BoltzTraP2 interpolated the bands from 567 k-points that symmetry leaves distinct, and misses further points near the edges by about 1 meV.", "Each mass is that of one parabolic band with as many electrons and the same conductivity or Seebeck coefficient.", "The values without an axis are for grains of all orientations side by side. In so low a symmetry the axes are the conductivity's principal ones, which are found anew at each doping and temperature.", "While one sign of carrier conducts, the coefficient depends on how the relaxation time changes with energy, and not on its length. The second set of values has scattering in proportion to the density of states, which in doped crystals missed measurements by more, nearly always falling short, and sometimes had the wrong sign.", "The highest power factor is sought among the dopings of 10¹⁷ to 10²¹ per cm³ that give the coefficient the carriers' own sign, and leave the Fermi level within 0.5 eV of the gap.", "Doping only moves the Fermi level in the static crystal's bands, which is crude at 10²¹ per cm³. Phonon drag and polarons are left out, and whether the crystal can be so doped or so heated isn't calculated.", "The remaining notes are on the crystal's structure and ground state.", "With spin–orbit coupling a gap in r²SCAN is usually too narrow, so it needn't be nearer the real one than the gap without."], "values": {"net_doping_per_cm3": [1e+18, 1e+19, 1e+20, 1e+21], "seebeck_coefficient_microvolt_per_K": {"300 K": [-465, -270, -108, -34], "600 K": [-567, -370, -188, -69], "900 K": [-633, -436, -246, -101]}, "seebeck_coefficient_with_scattering_by_density_of_states_microvolt_per_K": {"300 K": [-406, -215, -58, -18], "600 K": [-496, -299, -118, -26], "900 K": [-554, -356, -168, -41]}, "seebeck_coefficient_by_axis_microvolt_per_K": {"best conducting": {"300 K": [-466, -272, -111, -39], "600 K": [-573, -376, -196, -76], "900 K": [-643, -446, -257, -107]}, "second": {"300 K": [-464, -270, -107, -29], "600 K": [-562, -366, -181, -64], "900 K": [-624, -426, -236, -102]}, "third": {"300 K": [-461, -267, -105, -28], "600 K": [-562, -365, -182, -55], "900 K": [-623, -425, -235, -81]}}, "conductivity_over_relaxation_time_1e18_per_ohm_m_s": {"300 K": [0.036, 0.36, 3.3, 20], "600 K": [0.031, 0.31, 2.9, 19], "900 K": [0.026, 0.26, 2.5, 19]}, "conductivity_over_relaxation_time_by_axis_1e18_per_ohm_m_s": {"best conducting": {"300 K": [0.049, 0.49, 4.6, 33], "600 K": [0.044, 0.43, 4.1, 32], "900 K": [0.039, 0.39, 3.7, 31]}, "second": {"300 K": [0.038, 0.37, 3.4, 16], "600 K": [0.032, 0.32, 2.9, 17], "900 K": [0.026, 0.26, 2.5, 16]}, "third": {"300 K": [0.02, 0.2, 1.8, 9.5], "600 K": [0.017, 0.17, 1.5, 9.2], "900 K": [0.014, 0.14, 1.3, 8.5]}}, "fermi_level_above_the_conduction_band_bottom_eV": {"300 K": [-0.08, -0.01, 0.08, 0.3], "600 K": [-0.21, -0.09, 0.05, 0.29], "900 K": [-0.38, -0.2, 0.0, 0.27]}, "conductivity_mass_in_electron_masses": {"300 K": [0.79, 0.79, 0.87, 1.4], "600 K": [0.91, 0.92, 0.98, 1.5], "900 K": [1.1, 1.1, 1.1, 1.5]}, "seebeck_mass_in_electron_masses": {"300 K": [0.8, 0.8, 0.85, 1.1], "600 K": [0.89, 0.89, 0.93, 1.2], "900 K": [0.98, 0.99, 1.0, 1.2]}, "highest_power_factor_over_relaxation_time_1e10_W_per_m_K2_s": {"300 K": 3.9, "600 K": 11, "900 K": 20}, "doping_at_that_power_factor_per_cm3": {"300 K": 7e+19, "600 K": 3e+20, "900 K": 5e+20}, "seebeck_coefficient_at_that_power_factor_microvolt_per_K": {"300 K": -125, "600 K": -130, "900 K": -135}, "gap_of_these_bands_eV": 2.57}, "structure": {"cell": {"a": 4.154, "b": 4.244, "c": 6.966, "alpha": 105.49, "beta": 99.94, "gamma": 91.96}, "sites": [["Bi", "1a", 0, 0, 0], ["Bi", "1a", 0.4468, 0.3031, 0.6461], ["S", "1a", 0.7728, 0.5713, 0.3531], ["O", "1a", 0.1379, 0.5208, 0.3791], ["O", "1a", 0.5254, 0.8237, 0.8094], ["O", "1a", 0.644, 0.3762, 0.128], ["O", "1a", 0.7464, 0.9236, 0.355], ["O", "1a", 1.0029, 0.3303, 0.8113]], "relaxed_in": "r²SCAN", "starting_structure": "a calculated one from the Alexandria database"}, "ground_state": {"method": "r²SCAN", "program": "dft", "energy_above_hull_meV_per_atom": 102, "magnetic_order": "none"}, "notes_on_the_results": {"notes": ["The bands are r²SCAN's, corrected by a fit to HSE06's own levels at 70 k-points. Near the edges the fit misses a point that is left out of it by about 2 meV, on average.", "The bands have a gap of 2.57 eV, against a gap of 1.92 eV in r²SCAN with spin–orbit coupling.", "Within 0.3 eV of their bottom, the conduction bands have minima at a point near k = (0.15, 0.12, 0.2) (2 valleys, in one spin–orbit branch). Here k is in the reciprocal axes of the conventional cell. Valleys with a barrier of under 15 meV between them count as one. Where the coupling parts the spins, a valley that is named for a point may lie beside it.", "The remaining notes are on the crystal's structure and ground state.", "Without spin–orbit coupling, a wide gap in r²SCAN of an oxide of Bi is typically within about 10% of the measured edge of absorption."]}, "run_times": {"this_property": ["r²SCAN+SOC single point with band energies, 6 runs (8 atoms, 90 k-points): from 10 s (bands at 39 k-points) to 25 s (bands at 190 k-points) on 16 vCPUs (AMD EPYC), summing to 1.8 min.", "Gaussian-process model of a hybrid's correction to the bands, 3 runs: 2 s each on 4 vCPUs (Intel Xeon), summing to 6 s.", "HSE06+SOC single point with band energies, 2 runs (8 atoms, 60 k-points, light settings): 64 s (bands at 21 k-points) and 76 s (bands at 17 k-points) on 16 vCPUs (AMD EPYC).", "BoltzTraP2, band interpolation and Boltzmann transport (8 atoms, 8 bands, 567 irreducible k-points): 14 s on 4 vCPUs (Intel Xeon).", "BoltzTraP2, band interpolation and search for valleys (8 atoms, 8 bands, 567 irreducible k-points): 10 s on 4 vCPUs (Intel Xeon).", "Together these used 68 vCPU-minutes."]}}